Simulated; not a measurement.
{"formula": "Rb2Hg2UI6", "space_group": "C2/m", "property": "magnetic ground state among collinear orders", "method": {"name": "r²SCAN+rVV10", "program": "dft", "known_error": "On compounds of Ce, Yb and the actinides in our tests, it told rightly whether a magnet has a net moment or is an antiferromagnet in 29 of 41, and gave moments to 30 of 43 that have no magnetic order. Its competing phases and elements may have used any of our builds. Put on one zero, their energies agreed within 0.13 meV per atom in nine of ten, but about one magnetic run in fifty ended in another state."}, "notes": ["The moments are spins alone, and a site's is that within a sphere whose radius is about 0.4 of its atom's shortest bond.", "A label such as I2 counts that element's sites, in the structure's order.", "The values with spin–orbit coupling rest on a further run, with no atom moved and the spins started along c. All the others leave it out. A small change in an actinide's spin doesn't show that the coupling matters little.", "A partly filled 5f shell has several states in r²SCAN, and a calculation can end in one that is up to 0.1 eV per atom above the lowest, with another gap and another ranking of the magnetic orders.", "The moments on uranium are the spins alone, without the orbital moment, which opposes the spin and is usually as large or larger. The real moments on uranium, and their order, may be quite different, or they may vanish.", "r²SCAN puts the filled 5f levels of uranium too high and the empty ones too low, so the real gap may be much wider than r²SCAN's, as it was by 1.5 to 2 eV in our tests of three dioxides.", "With spin–orbit coupling a gap in r²SCAN+rVV10 is usually too narrow, so it needn't be nearer the real one than the gap without."], "caution": "Some of these results are doubtful; see the notes after them.", "structure": {"cell": {"a": 8.295, "b": 16.432, "c": 8.256, "beta": 118.25}, "sites": [["Rb", "4g", 0, 0.3201, 0], ["Hg", "4h", 0, 0.1861, 0.5], ["U", "2a", 0, 0, 0], ["I", "4i", 0.2053, 0, 0.7793], ["I", "8j", 0.2525, 0.1295, 0.2509]], "relaxed_in": "r²SCAN+rVV10", "starting_structure": "a calculated one from the Alexandria database"}, "values": {"magnetic_order": "antiferromagnetic", "kind_of_order_is_decided_in_this_method": true, "net_moment_μB_per_formula_unit": 0.0, "site_moments_μB": {"U": [2.11, -2.11], "I2": [0.03, -0.03]}, "with_spin_orbit": {"sizes_of_spin_moments_μB": {"U": 1.99}}, "without_it_on_the_same_k_points": {"sizes_of_spin_moments_μB": {"U": 2.12}}, "list_of_orders": [{"order": "the ground state's order (spins opposed in none of the U–U pairs at 8.26 Å, none at 8.30 Å and all at 9.20 Å)", "energy_meV_per_magnetic_atom": -1.7}, {"order": "spins opposed in all of the U–U pairs at 8.26 Å, all at 8.30 Å and half at 9.20 Å", "energy_meV_per_magnetic_atom": -1.3}, {"order": "spins opposed in all of the U–U pairs at 8.26 Å, none at 8.30 Å and none at 9.20 Å", "energy_meV_per_magnetic_atom": -1.2}, {"order": "spins opposed in all of the U–U pairs at 8.26 Å, none at 8.30 Å and all at 9.20 Å", "energy_meV_per_magnetic_atom": -1.0}, {"order": "parallel spins", "energy_meV_per_magnetic_atom": 0}]}, "ground_state": {"method": "r²SCAN+rVV10", "program": "dft", "energy_above_hull_meV_per_atom": 114}, "notes_on_the_results": {"notes": ["By their coarse meshes of k-points, the list's energies can be several meV off.", "The crystal's relaxation moved far from the starting structure.", "The crystal's strongest bonds, judged by their lengths, formed layers before its relaxation, and now form a three-dimensional network.", "Spins are parallel out to 8.49 Å, and opposed in all of the U–U pairs at 9.20 Å and in all at 10.97 Å. The spins form alternating (010) layers, 8.2 Å apart. With its spins parallel, the net moment is 2.00 μB per formula unit, which counts the spin outside the spheres too. The spins lie 8.3 Å or more apart and hardly couple, so they would be paramagnetic at all but the lowest temperatures.", "This is the lowest state found from 11 collinear starts. The list's distances and energies, per U, are from rougher runs with fewer k-points, on the structure relaxed from parallel spins. With the full k-points, and relaxed only where that promised a gain, this state lies 1.7 meV per U below parallel spins. Relaxing this order promised next to no gain, so its structure is the one to which the parallel start relaxed. The list leaves out further states, from −0.9 up.", "The ground state's band edges weren't searched for again with spin–orbit coupling, so its gap with that may be too wide.", "A run with spin–orbit coupling can settle in several states, so it was started both afresh and from the saved density of a run without the coupling. The start from the density gives the values with the coupling, since it ended 25 meV per uranium atom below the fresh start, which had a gap of 0.69 eV. These starts can't rule out a still lower state. Each run that read the density was on the DFT code, and its time includes a repeat of the run that saved it."]}}